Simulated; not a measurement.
{"series": "Responses to fields and strains: GaN with 1 X on cation sites and 1 O on anion sites, in a cell of 48 formula units, stress-free", "what_changes": "the element X", "about": "These values are gathered from the members' own records, and the series may have further members that aren't given here. A pair of members is compared in the methods that have both. The methods disagree on it if two put it in opposite orders, each by more than any stated margin, and it's otherwise too close to tell if one is within that margin. Signs are counted likewise. A percentage is null where the mean size is within the margin. Agreement between methods doesn't show that they're right.", "quantities": [{"quantity": "the wurtzite phase's static permittivity along c", "methods_and_checks": ["DFT, for one domain at 0 K, from structures that the learned potential PET-MAD proposed. Each functional has its own relaxations. Against measurements, the static permittivity of stress-free cells in r²SCAN+rVV10 had errors of +0 to +1% (2 values) in GaN."], "members": [{"member": "Mg", "r²SCAN+rVV10": 10.56, "r²SCAN": 10.65, "PBEsol": 11.22, "LDA": 10.73, "HSE06": 10.31}, {"member": "Zn", "r²SCAN+rVV10": 10.58, "r²SCAN": 10.67, "PBEsol": 11.24, "LDA": 10.75, "HSE06": 10.32}, {"member": "Be", "r²SCAN+rVV10": 10.55, "r²SCAN": 10.62, "PBEsol": 11.23, "LDA": 10.75, "HSE06": 10.26}], "agreement": {"margin": 0.05, "all methods": {"on_each_member's_sign": {"agree": 3, "disagree": 0}, "on_each_pair's_order": {"agree": 0, "disagree": 0, "too_close_to_tell": 3}}, "r²SCAN against r²SCAN+rVV10": {"on_each_member's_sign": {"agree": 3, "disagree": 0}, "on_each_pair's_order": {"agree": 0, "disagree": 0, "too_close_to_tell": 3}, "mean_difference": 0.0833, "mean_absolute_difference_as_percent_of_the_mean_size": 0.8, "mean_absolute_difference_in_changes_between_members_as_percent_of_their_mean_size": null}, "PBEsol against r²SCAN+rVV10": {"on_each_member's_sign": {"agree": 3, "disagree": 0}, "on_each_pair's_order": {"agree": 0, "disagree": 0, "too_close_to_tell": 3}, "mean_difference": 0.667, "mean_absolute_difference_as_percent_of_the_mean_size": 6.3, "mean_absolute_difference_in_changes_between_members_as_percent_of_their_mean_size": null}, "LDA against r²SCAN+rVV10": {"on_each_member's_sign": {"agree": 3, "disagree": 0}, "on_each_pair's_order": {"agree": 0, "disagree": 0, "too_close_to_tell": 3}, "mean_difference": 0.18, "mean_absolute_difference_as_percent_of_the_mean_size": 1.7, "mean_absolute_difference_in_changes_between_members_as_percent_of_their_mean_size": null}, "HSE06 against r²SCAN+rVV10": {"on_each_member's_sign": {"agree": 3, "disagree": 0}, "on_each_pair's_order": {"agree": 0, "disagree": 0, "too_close_to_tell": 3}, "mean_difference": -0.267, "mean_absolute_difference_as_percent_of_the_mean_size": 2.5, "mean_absolute_difference_in_changes_between_members_as_percent_of_their_mean_size": null}}}, {"quantity": "the wurtzite phase's e33, in C/m²", "methods_and_checks": ["DFT, for one domain at 0 K, from structures that the learned potential PET-MAD proposed. Each functional has its own relaxations. This quantity wasn't checked against measurements in GaN."], "members": [{"member": "Mg", "r²SCAN+rVV10": 0.81, "r²SCAN": 0.75, "PBEsol": 0.77, "LDA": 0.84, "HSE06": 0.79}, {"member": "Zn", "r²SCAN+rVV10": 0.8, "r²SCAN": 0.74, "PBEsol": 0.76, "LDA": 0.82, "HSE06": 0.78}, {"member": "Be", "r²SCAN+rVV10": 0.82, "r²SCAN": 0.75, "PBEsol": 0.77, "LDA": 0.84, "HSE06": 0.8}], "agreement": {"margin": 0.015, "all methods": {"on_each_member's_sign": {"agree": 3, "disagree": 0}, "on_each_pair's_order": {"agree": 0, "disagree": 0, "too_close_to_tell": 3}}, "r²SCAN against r²SCAN+rVV10": {"on_each_member's_sign": {"agree": 3, "disagree": 0}, "on_each_pair's_order": {"agree": 0, "disagree": 0, "too_close_to_tell": 3}, "mean_difference": -0.0633, "mean_absolute_difference_as_percent_of_the_mean_size": 7.8, "mean_absolute_difference_in_changes_between_members_as_percent_of_their_mean_size": null}, "PBEsol against r²SCAN+rVV10": {"on_each_member's_sign": {"agree": 3, "disagree": 0}, "on_each_pair's_order": {"agree": 0, "disagree": 0, "too_close_to_tell": 3}, "mean_difference": -0.0433, "mean_absolute_difference_as_percent_of_the_mean_size": 5.3, "mean_absolute_difference_in_changes_between_members_as_percent_of_their_mean_size": null}, "LDA against r²SCAN+rVV10": {"on_each_member's_sign": {"agree": 3, "disagree": 0}, "on_each_pair's_order": {"agree": 1, "disagree": 0, "too_close_to_tell": 2}, "mean_difference": 0.0233, "mean_absolute_difference_as_percent_of_the_mean_size": 2.9, "mean_absolute_difference_in_changes_between_members_as_percent_of_their_mean_size": null}, "HSE06 against r²SCAN+rVV10": {"on_each_member's_sign": {"agree": 3, "disagree": 0}, "on_each_pair's_order": {"agree": 1, "disagree": 0, "too_close_to_tell": 2}, "mean_difference": -0.02, "mean_absolute_difference_as_percent_of_the_mean_size": 2.5, "mean_absolute_difference_in_changes_between_members_as_percent_of_their_mean_size": null}}}, {"quantity": "the wurtzite phase's d33 with its plane clamped, in pm/V", "methods_and_checks": ["DFT, for one domain at 0 K, from structures that the learned potential PET-MAD proposed. Each functional has its own relaxations. This quantity wasn't checked against measurements in GaN."], "members": [{"member": "Mg", "r²SCAN+rVV10": 2.07, "r²SCAN": 1.93, "PBEsol": 2.07, "LDA": 2.1, "HSE06": 2.02}, {"member": "Zn", "r²SCAN+rVV10": 2.01, "r²SCAN": 1.87, "PBEsol": 2.01, "LDA": 2.03, "HSE06": 1.97}, {"member": "Be", "r²SCAN+rVV10": 2.04, "r²SCAN": 1.9, "PBEsol": 2.04, "LDA": 2.06, "HSE06": 2.0}], "agreement": {"margin": 0.05, "all methods": {"on_each_member's_sign": {"agree": 3, "disagree": 0}, "on_each_pair's_order": {"agree": 0, "disagree": 0, "too_close_to_tell": 3}}, "r²SCAN against r²SCAN+rVV10": {"on_each_member's_sign": {"agree": 3, "disagree": 0}, "on_each_pair's_order": {"agree": 1, "disagree": 0, "too_close_to_tell": 2}, "mean_difference": -0.14, "mean_absolute_difference_as_percent_of_the_mean_size": 6.9, "mean_absolute_difference_in_changes_between_members_as_percent_of_their_mean_size": null}, "PBEsol against r²SCAN+rVV10": {"on_each_member's_sign": {"agree": 3, "disagree": 0}, "on_each_pair's_order": {"agree": 1, "disagree": 0, "too_close_to_tell": 2}, "mean_difference": 0.0, "mean_absolute_difference_as_percent_of_the_mean_size": 0.0, "mean_absolute_difference_in_changes_between_members_as_percent_of_their_mean_size": null}, "LDA against r²SCAN+rVV10": {"on_each_member's_sign": {"agree": 3, "disagree": 0}, "on_each_pair's_order": {"agree": 1, "disagree": 0, "too_close_to_tell": 2}, "mean_difference": 0.0233, "mean_absolute_difference_as_percent_of_the_mean_size": 1.1, "mean_absolute_difference_in_changes_between_members_as_percent_of_their_mean_size": null}, "HSE06 against r²SCAN+rVV10": {"on_each_member's_sign": {"agree": 3, "disagree": 0}, "on_each_pair's_order": {"agree": 0, "disagree": 0, "too_close_to_tell": 3}, "mean_difference": -0.0433, "mean_absolute_difference_as_percent_of_the_mean_size": 2.1, "mean_absolute_difference_in_changes_between_members_as_percent_of_their_mean_size": null}}}, {"quantity": "the wurtzite phase's thickness coupling kt², in %", "methods_and_checks": ["DFT, for one domain at 0 K, from structures that the learned potential PET-MAD proposed. Each functional has its own relaxations. This quantity wasn't checked against measurements in GaN."], "members": [{"member": "Mg", "r²SCAN+rVV10": 1.8, "r²SCAN": 1.5, "PBEsol": 1.6, "LDA": 1.8, "HSE06": 1.7}, {"member": "Zn", "r²SCAN+rVV10": 1.7, "r²SCAN": 1.4, "PBEsol": 1.5, "LDA": 1.7, "HSE06": 1.7}, {"member": "Be", "r²SCAN+rVV10": 1.8, "r²SCAN": 1.5, "PBEsol": 1.6, "LDA": 1.8, "HSE06": 1.7}], "agreement": {"margin": 0.15, "all methods": {"on_each_member's_sign": {"agree": 3, "disagree": 0}, "on_each_pair's_order": {"agree": 0, "disagree": 0, "too_close_to_tell": 3}}, "r²SCAN against r²SCAN+rVV10": {"on_each_member's_sign": {"agree": 3, "disagree": 0}, "on_each_pair's_order": {"agree": 0, "disagree": 0, "too_close_to_tell": 3}, "mean_difference": -0.3, "mean_absolute_difference_as_percent_of_the_mean_size": 17.0, "mean_absolute_difference_in_changes_between_members_as_percent_of_their_mean_size": null}, "PBEsol against r²SCAN+rVV10": {"on_each_member's_sign": {"agree": 3, "disagree": 0}, "on_each_pair's_order": {"agree": 0, "disagree": 0, "too_close_to_tell": 3}, "mean_difference": -0.2, "mean_absolute_difference_as_percent_of_the_mean_size": 11.3, "mean_absolute_difference_in_changes_between_members_as_percent_of_their_mean_size": null}, "LDA against r²SCAN+rVV10": {"on_each_member's_sign": {"agree": 3, "disagree": 0}, "on_each_pair's_order": {"agree": 0, "disagree": 0, "too_close_to_tell": 3}, "mean_difference": 0.0, "mean_absolute_difference_as_percent_of_the_mean_size": 0.0, "mean_absolute_difference_in_changes_between_members_as_percent_of_their_mean_size": null}, "HSE06 against r²SCAN+rVV10": {"on_each_member's_sign": {"agree": 3, "disagree": 0}, "on_each_pair's_order": {"agree": 0, "disagree": 0, "too_close_to_tell": 3}, "mean_difference": -0.0667, "mean_absolute_difference_as_percent_of_the_mean_size": 3.8, "mean_absolute_difference_in_changes_between_members_as_percent_of_their_mean_size": null}}}, {"quantity": "the wurtzite phase's C33, in GPa", "methods_and_checks": ["DFT, for one domain at 0 K, from structures that the learned potential PET-MAD proposed. Each functional has its own relaxations. Against measurements, the stiffness of stress-free cells in r²SCAN+rVV10 had errors of −2 to +5% (5 values) in GaN."], "members": [{"member": "Mg", "r²SCAN+rVV10": 394.0, "r²SCAN": 390.0, "PBEsol": 372.0, "LDA": 399.0, "HSE06": 392.0}, {"member": "Zn", "r²SCAN+rVV10": 398.0, "r²SCAN": 394.0, "PBEsol": 377.0, "LDA": 404.0, "HSE06": 396.0}, {"member": "Be", "r²SCAN+rVV10": 401.0, "r²SCAN": 397.0, "PBEsol": 379.0, "LDA": 406.0, "HSE06": 399.0}], "agreement": {"margin": 1.5, "all methods": {"on_each_member's_sign": {"agree": 3, "disagree": 0}, "on_each_pair's_order": {"agree": 3, "disagree": 0}}, "r²SCAN against r²SCAN+rVV10": {"on_each_member's_sign": {"agree": 3, "disagree": 0}, "on_each_pair's_order": {"agree": 3, "disagree": 0}, "mean_difference": -4.0, "mean_absolute_difference_as_percent_of_the_mean_size": 1.0, "mean_absolute_difference_in_changes_between_members_as_percent_of_their_mean_size": 0.0}, "PBEsol against r²SCAN+rVV10": {"on_each_member's_sign": {"agree": 3, "disagree": 0}, "on_each_pair's_order": {"agree": 3, "disagree": 0}, "mean_difference": -21.7, "mean_absolute_difference_as_percent_of_the_mean_size": 5.4, "mean_absolute_difference_in_changes_between_members_as_percent_of_their_mean_size": 14.3}, "LDA against r²SCAN+rVV10": {"on_each_member's_sign": {"agree": 3, "disagree": 0}, "on_each_pair's_order": {"agree": 3, "disagree": 0}, "mean_difference": 5.33, "mean_absolute_difference_as_percent_of_the_mean_size": 1.3, "mean_absolute_difference_in_changes_between_members_as_percent_of_their_mean_size": 14.3}, "HSE06 against r²SCAN+rVV10": {"on_each_member's_sign": {"agree": 3, "disagree": 0}, "on_each_pair's_order": {"agree": 3, "disagree": 0}, "mean_difference": -2.0, "mean_absolute_difference_as_percent_of_the_mean_size": 0.5, "mean_absolute_difference_in_changes_between_members_as_percent_of_their_mean_size": 0.0}}}]}